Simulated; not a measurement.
{"formula": "BaSrYSbO6", "space_group": "F-43m", "property": "relaxed structure and formation energy", "method": {"name": "r²SCAN", "program": "dft", "known_error": "On oxides and halides in our tests, it missed measured formation enthalpies by 0.07 eV per atom and volumes by 1% on average. Its competing phases and elements may have used any of our builds. Put on one zero, their energies agreed within 0.13 meV per atom in nine of ten, but about one magnetic run in fifty ended in another state."}, "notes": ["A learned potential took the relaxation's first steps, and DFT finished it. No distortion of lower symmetry was looked for, except any that an order of spins or orbitals brings, so the crystal may be unstable against one.", "The values with spin–orbit coupling rest on a further run, with no atom moved. All the others leave it out.", "The hull is built from a list of measured and predicted phases of these elements, in the same method. Most of those were relaxed by a learned potential and then loosely by DFT, which in a few left the potential's cell as it was.", "In our tests the cohesive energies of 22 transition metals missed by 0.4 eV per atom on average, and a compound carries its elements' errors in proportion.", "The relaxed crystal is itself among the listed phases, one from the Materials Project.", "The gap in r²SCAN is typically 20 to 30% too narrow, by our tests."], "structure": {"cell": {"a": 8.373}, "sites": [["Ba", "4a", 0, 0, 0], ["Sr", "4b", 0.5, 0.5, 0.5], ["Y", "4c", 0.25, 0.25, 0.25], ["Sb", "4d", 0.75, 0.75, 0.75], ["O", "24g", 0.5135, 0.25, 0.25]], "relaxed_in": "r²SCAN", "before_relaxation": {"source": "a calculated one from the Materials Project", "space_group": "F-43m", "cell": {"a": 8.465}, "sites": [["Ba", "4a", 0, 0, 0], ["Sr", "4b", 0.5, 0.5, 0.5], ["Y", "4c", 0.25, 0.25, 0.25], ["Sb", "4d", 0.75, 0.75, 0.75], ["O", "24g", 0.5131, 0.25, 0.25]]}}, "values": {"formation_energy_eV_per_atom": -2.921, "energy_above_hull_meV_per_atom": 27, "cohesive_energy_eV_per_atom": 5.68, "band_gap_eV": 4.69, "gap_is_direct": true, "least_direct_gap_eV": 4.69, "density_g_per_cm3": 6.02, "volume_Å3_per_atom": 14.67, "magnetic_order": "none", "formation_energy_with_spin_orbit_eV_per_atom": -2.917, "band_gap_with_spin_orbit_eV": 4.69, "least_direct_gap_with_spin_orbit_eV": 4.69, "dimensions_of_bonding": 3, "is_polar": false, "nearest_neighbours_Å": {"Sb–O": 1.98, "Y–O": 2.21, "Ba–O": 2.96, "Sr–O": 2.96}, "neighbours": {"Ba": "12 O at 2.96 Å [BaO₁₂ cuboctahedron]", "Sr": "12 O at 2.96 Å [SrO₁₂ cuboctahedron]", "Y": "6 O at 2.21 Å [YO₆ octahedron]", "Sb": "6 O at 1.98 Å [SbO₆ octahedron]", "O": "1 Sb at 1.98 Å, 1 Y at 2.21 Å, 2 Sr at 2.96 Å and 2 Ba at 2.96 Å"}, "shortest_distances_of_other_pairs_Å": {"Ba–Y": 3.63, "Ba–Sb": 3.63, "Sr–Y": 3.63, "Sr–Sb": 3.63}, "lowest_mixture_of_other_formulas": [{"formula": "Ba2YSbO6", "space_group": "Fm-3m", "share_of_atoms": 0.5, "formation_energy_eV_per_atom": -2.953, "structure_is_from": "the Materials Project"}, {"formula": "Sr2YSbO6", "space_group": "P2_1/c", "share_of_atoms": 0.5, "formation_energy_eV_per_atom": -2.944, "structure_is_from": "the Materials Project"}], "energy_above_that_mixture_meV_per_atom": 27}, "notes_on_the_results": {"notes": ["Through its 12 O, Ba shares faces with 6 Sr, 4 Y and 4 Sb, and corners with 12 Ba. Through its 12 O, Sr shares faces with 6 Ba, 4 Y and 4 Sb, and corners with 12 Sr. Through its 6 O, Y shares faces with 4 Ba and 4 Sr, and corners with 6 Sb. Through its 6 O, Sb shares faces with 4 Ba and 4 Sr, and corners with 6 Y.", "The formation energy is relative to bcc Ba, fcc Sr (ferromagnetic in r²SCAN, unlike the real metal; the moments lower that metal by about 8 meV per Sr atom), hcp Y (ferromagnetic in r²SCAN, unlike the real metal; the moments lower that metal by about 40 meV per Y atom), rhombohedral Sb and O₂ molecules.", "Another structure of this formula, one from the Materials Project in space group P222, lies 12 meV per atom below the crystal. That structure has a formation energy of −2.933 eV per atom and 14.6 Å³ per atom, and is listed with 40 atoms in its primitive cell. On its own mesh of k-points, that structure's gap is 4.7 eV in r²SCAN.", "No moments survive from a start with parallel spins.", "The band gap is direct, at Γ."]}, "run_times": {"relaxation_and_ground_state": ["The learned potential PET-MAD, first guess at the structure, which DFT may not use (10 atoms): 12 s on 4 vCPUs (AMD EPYC).", "r²SCAN single point, 3 runs (10 atoms): from 4 s (4×4×4 k-mesh) to 6 s (7×7×7 k-mesh) on 4 vCPUs (AMD EPYC), summing to 15 s.", "r²SCAN relaxation (10 atoms, 4×4×4 k-mesh, 4 steps): 12 s on 4 vCPUs (Intel Xeon Platinum 8488C).", "r²SCAN single point with band energies, 2 runs (10 atoms, 4×4×4 k-mesh): 6 s (bands at 2 k-points) and 11 s (bands at 32 k-points) on 4 vCPUs (Intel Xeon 6975P-C).", "r²SCAN+SOC single point with band energies (10 atoms, 4×4×4 k-mesh, bands at 7 k-points): 5 s on 16 vCPUs (AMD EPYC).", "Together these used 5.1 vCPU-minutes."]}}